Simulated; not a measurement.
{"formula": "BiRuSe", "space_group": "P2_1/c", "property": "point defect", "of": {"defect": "interstitial H"}, "method": {"name": "r²SCAN supercell at one k-point, searched from several starting structures in PBEsol, corrected for its size, and set against HSE06's band edges", "program": "VASP 6.6.1, with our DFT code for the band edges and the permittivity, and pydefect 0.10.1 for the correction", "known_error": "Hydrogen's levels were 0.07 eV from measured ones on average in eight semiconductors; formation energies were 0.5 eV off for Schottky and Frenkel pairs, nearly all in halides, and a like calculation of neutral oxygen vacancies was 0.8 eV off."}, "notes": ["Charges from +1 to −1 were calculated, in a supercell of 48 atoms whose images lie 9.7 Å apart. There, at one mean-value k-point, away from Γ, VASP relaxed 13 defect structures with PBEsol, and then, with r²SCAN, the best at each charge that the defect held. A relaxation stops, often at its first step in the second functional, once it is predicted to gain under 4 meV more in the first or 8 meV in the second, and that gain is counted. One that runs out of steps may have up to 50 meV left. The size correction (after Kumagai and Oba) uses a static permittivity of 35 to 39 by axis.", "This method can miss carriers that trap themselves on low-spin Co in its oxides, so it may miss one on Ru here, and a shallow level may in truth be deep.", "H₂ is taken as no richer than at 1000 K and 1 bar, and all else is at 0 K.", "Only its likeliest places were calculated, so a lower one may have been missed. Only the nearest neighbours are listed, so longer bonds may be left out.", "The remaining notes are on the crystal's structure and ground state.", "Without spin–orbit coupling, the gap in r²SCAN of a compound of Pb, Bi or Po can be far wider than the real one, as it is in PbTe and Bi₂Te₃."], "values": {"host_band_gap_eV": 0.94, "stable_charges": [1, 0], "transition_levels": [{"charges": "+1/0", "above_valence_band_eV": 0.94, "below_conduction_band_eV": 0.01, "kind": "shallow donor"}], "formation_energy_with_fermi_level_at_valence_band_top_eV": {"+1": 0.73, "0": 1.67}, "formation_energy_with_fermi_level_in_mid_gap_eV": 1.2, "growth_for_these_energies": {"favours_the_defect": "most", "chemical_potentials_from_elements_at_0_K_eV": {"H": -0.71}, "in_equilibrium_with": ["H₂ gas at 1000 K and 1 bar"]}}, "structure": {"cell": {"a": 6.55, "b": 6.444, "c": 6.568, "beta": 113.34}, "sites": [["Bi", "4e", 0.145, 0.1375, 0.3749], ["Ru", "4e", 0.2966, 0.5123, 0.3024], ["Se", "4e", 0.3524, 0.6356, 0.6761]], "relaxed_in": "r²SCAN", "starting_structure": "a calculated one, made by putting other elements into a structure from the Materials Project or the Crystallography Open Database and relaxing it with the learned potential PET-OMat"}, "ground_state": {"method": "r²SCAN", "program": "our DFT code", "energy_above_hull_meV_per_atom": 0, "magnetic_order": "none"}, "notes_on_the_results": {"notes": ["Aligned by the mean electrostatic potential, HSE06's valence-band top lies 0.33 eV below r²SCAN's, and its conduction-band bottom 0.13 eV above r²SCAN's, whose gap is 0.49 eV with the supercell's settings. These values leave out spin–orbit coupling, which narrows the ground state's gap by 0.05 eV. Unless it is said below, a deep level stays put while those edges move, so its depth changes by that edge's shift.", "The level (+1/0) is shallow: no deeper state of its electron was found by a search that began in PBEsol, and a hydrogen-like model with a calculated band mass of 0.59 free-electron masses binds it by under 0.01 eV.", "At a charge of +1, it has 1 Ru at 1.61 Å."]}, "run_times": {"this_property": ["Our DFT code, r²SCAN single point (12 atoms, 40 k-points): 11 s on 4 vCPUs (AMD EPYC).", "Our DFT code, HSE06 single point with band energies (12 atoms, 64 k-points, bands at 6 k-points): 3.3 min on 16 vCPUs (AMD EPYC).", "Our DFT code, HSE06 single point (12 atoms, 64 k-points): 2.4 min on 16 vCPUs (AMD EPYC).", "Our DFT code, r²SCAN single point with band energies (12 atoms, 80 k-points, bands at 4 k-points): 16 s on 4 vCPUs (AMD EPYC).", "Our DFT code, r²SCAN DFPT Γ-point phonons, permittivity and Born charges with their ground state (12 atoms, 150 k-points, further k-points of its own for the field's response): 4.4 min on 16 vCPUs (AMD EPYC).", "pydefect, finite-size charge corrections, 13 runs: 2 s each on 4 vCPUs (AMD EPYC), summing to 26 s.", "Its runs, timed or not, include those on the perfect crystal, and any on an element, but not those behind its hull of competing phases."]}}